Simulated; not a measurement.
{"formula": "VIr", "space_group": "Cmmm", "property": "relaxed structure and ground state", "method": {"name": "PBEsol", "program": "dft", "in_general": "The crystal is relaxed with density functional theory in a plane-wave PAW code, using PBEsol, a GGA functional, with spin. DFT starts from a learned potential's guess (PET-MAD or PET-OMat) where that lies near the starting structure, and from the starting structure too where the guess goes far. A few collinear magnetic orders are tried wherever a moment survives, and the relaxation keeps the starting symmetry unless such an order lowers it. All this is at 0 K, for perfectly ordered crystals, without zero-point energy, spin–orbit coupling, a Hubbard U or long-range dispersion forces."}, "values": {"volume_Å3_per_atom": 13.36, "density_g_per_cm3": 15.11, "formation_energy_eV_per_atom": -0.528, "band_gap_eV": 0.0, "magnetic_order": "none"}, "structure": {"cell": {"a": 5.764, "b": 6.671, "c": 2.78}, "sites": [["V", "4g", 0.2038, 0, 0], ["Ir", "4j", 0, 0.2845, 0.5]], "relaxed_in": "PBEsol", "starting_structure": "a measured one from the Crystallography Open Database", "before_relaxation": {"space_group": "Cmmm", "cell": {"a": 5.791, "b": 6.756, "c": 2.796}, "sites": [["V", "4g", 0.22, 0, 0], ["Ir", "4j", 0, 0.28, 0.5]]}}, "measured": ["Measured at an unlisted temperature: a = 5.791 Å, b = 6.756 Å and c = 2.796 Å (Giessen and Grant, Acta Crystallographica 18, 1080, 1965; COD 2310206). The relaxed volume is 2.3% smaller. In the measured cell, the relaxed fractional coordinates put every atom within 0.10 Å of its measured place."], "notes_on_the_results": {"notes": ["Relaxed VIr: space group Cmmm, 4 atoms in the primitive cell, 13.36 Å³ per atom, 15.11 g/cm³", "Neighbours: V has 3 V (1 at 2.35 and 2 at 2.78 Å) and 8 Ir at 2.63 Å. Ir has 8 V at 2.63 Å and 5 Ir (2 at 2.78, 1 at 2.88 and 2 at 2.92 Å).", "Formation energy: −0.528 eV per atom, from bcc V (space group Im-3m) and fcc Ir (space group Fm-3m).", "Magnetism: no moments. No lower state came from starting with parallel or opposed spins.", "Band gap (PBEsol): none, so it is a metal. The density of states at the Fermi level, averaged over about 0.1 eV, is 0.64 per eV per atom."]}, "run_times": {"this_calculation": ["PBEsol single point, 11 runs: from 3 s (4 atoms, 576 k-points, light settings) to 9 s (4 atoms, 576 k-points, spin-polarised, light settings) on 4 vCPUs (AMD EPYC), summing to 64 s.", "PBEsol relaxation (4 atoms, 686 k-points, 7 steps): 16 s on 4 vCPUs (AMD EPYC).", "PBEsol relaxation (4 atoms, 4,000 k-points, 6 steps): 8 s on 16 vCPUs (AMD EPYC).", "PBEsol single point with band energies (4 atoms, 784 k-points, bands at 611 k-points): 14 s on 4 vCPUs (AMD EPYC).", "Together these used 8.4 vCPU-minutes."]}}